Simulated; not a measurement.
{"formula": "InIr2O6", "space_group": "P2_1/m", "property": "relaxed structure and formation energy", "method": {"name": "r²SCAN", "program": "our DFT code", "known_error": "On oxides and halides in our tests, it missed measured formation enthalpies by 0.07 eV per atom and volumes by 1% on average. Its competing phases and elements may have used any of our builds. Put on one zero, their energies agreed within 0.13 meV per atom in nine of ten, but about one magnetic run in fifty ended in another state."}, "notes": ["A learned potential took the relaxation's first steps, and DFT finished it. No distortion of lower symmetry was looked for, except any that an order of spins or orbitals brings, so the crystal may be unstable against one.", "The values with spin–orbit coupling rest on a further run, with no atom moved and the spins started along c. All the others leave it out. In our tests on six compounds, our DFT code and VASP differed by 0.01 eV per atom on average in the coupling's effect on the formation energy.", "The hull is built from a list of measured and predicted phases of these elements, in the same method. Most of those were relaxed by a learned potential and then loosely by DFT, which in a few left the potential's cell as it was.", "In our tests the cohesive energies of 22 transition metals missed by 0.4 eV per atom on average, and a compound carries its elements' errors in proportion.", "A label such as O1 counts that element's sites, in the structure's order.", "The formation energy is relative to tetragonal In, fcc Ir and O₂ molecules.", "Our list of phases has no other structure of this formula, so none was compared.", "Its gap is called direct or indirect in the zone of the magnetic cell, which is twice as large as the crystal's primitive cell and folds its bands.", "Its band edges weren't searched for again with spin–orbit coupling, so its gap with that may be too wide. Its two gaps alone don't show whether spin–orbit coupling has inverted the bands.", "The gap of an oxide of Zn, Cd, In or tetravalent Sn in r²SCAN is often half the real one.", "r²SCAN can choose the wrong magnetic order, or give one to a crystal that really has none."], "caution": "Some of these results are doubtful; see the notes after them.", "structure": {"cell": {"a": 4.738, "b": 8.922, "c": 4.893, "beta": 90.66}, "sites": [["In", "2e", 0.0108, 0.25, 0.2085], ["Ir", "4f", 0.4977, 0.0781, 0.7201], ["O", "2e", 0.2744, 0.25, 0.5684], ["O", "2e", 0.7132, 0.25, 0.8717], ["O", "4f", 0.2382, 0.5794, 0.5864], ["O", "4f", 0.2855, 0.077, 0.0597]], "relaxed_in": "r²SCAN", "before_relaxation": {"source": "a calculated one from the Alexandria database", "space_group": "P-31m", "cell": {"a": 5.195, "c": 4.663}, "sites": [["In", "1a", 0, 0, 0], ["Ir", "2d", "1/3", "2/3", 0.5], ["O", "6k", 0.3551, 0, 0.2666]]}}, "values": {"formation_energy_eV_per_atom": -1.06, "energy_above_hull_meV_per_atom": 88, "cohesive_energy_eV_per_atom": 4.8, "band_gap_eV": 0.11, "gap_is_direct": true, "least_direct_gap_eV": 0.11, "density_g_per_cm3": 9.56, "volume_Å3_per_atom": 11.49, "magnetic_order": "antiferromagnetic", "kind_of_order_is_decided_in_this_method": true, "net_moment_μB_per_formula_unit": 0.0, "formation_energy_with_spin_orbit_eV_per_atom": -1.084, "band_gap_with_spin_orbit_eV": 0.1, "dimensions_of_bonding": 3, "is_polar": false, "nearest_neighbours_Å": {"Ir–O": 1.95, "In–O": 2.15}, "neighbours": {"In": "6 O (3 at 2.15, 1 at 2.16 and 2 at 2.18 Å) [InO₆ octahedron, angles 86 to 98°]", "Ir": "6 O at 1.95 to 2.03 Å and 1 Ir at 2.57 Å [IrO₆ octahedron, angles 79 to 99°]", "O1": "2 Ir at 2.00 Å and 1 In at 2.15 Å", "O2": "2 Ir at 1.98 Å and 1 In at 2.16 Å", "O3": "2 Ir at 1.96 and 1.97 Å (81° apart) and 1 In at 2.18 Å", "O4": "2 Ir at 1.95 and 2.03 Å and 1 In at 2.15 Å"}, "shortest_distances_of_other_pairs_Å": {"In–Ir": 3.68}, "lowest_mixture_of_other_formulas": [{"formula": "IrO2", "space_group": "P4_2/mnm", "share_of_atoms": 0.667, "formation_energy_eV_per_atom": -0.949, "structure_is_from": "the Materials Project"}, {"formula": "In2O3", "space_group": "Ia-3", "share_of_atoms": 0.278, "formation_energy_eV_per_atom": -1.851, "structure_is_from": "the Materials Project"}, {"formula": "O2", "space_group": "C2/m", "share_of_atoms": 0.056, "formation_energy_eV_per_atom": -0.028, "structure_is_from": "the Materials Project"}], "energy_above_that_mixture_meV_per_atom": 88}, "notes_on_the_results": {"notes": ["The crystal's relaxation began in space group P-31m with 9 atoms in the primitive cell, and didn't keep that symmetry.", "Through its 6 O, In shares corners with 12 Ir. Through its 6 O, Ir shares edges with 3 Ir, and corners with 6 In.", "The pattern of the opposed spins is in doubt, since the order that was lowest in rougher runs seems to lack a change of structure by which the ground state gained.", "Against the structure on which the magnetic orders were first compared, the lowest one's relaxation strains the crystal by up to 2.8% and shifts atoms by up to 0.21 Å."]}, "run_times": {"relaxation_and_ground_state": ["The learned potential PET-MAD, first guess at the structure, which DFT may not use (9 atoms): 13 s on 4 vCPUs (AMD EPYC).", "Our DFT code, r²SCAN single point, 16 runs: from 6 s (9 atoms, 324 k-points, light settings) to 55 s (36 atoms, 96 k-points, spin-polarised) on 4 vCPUs, summing to 4.5 min.", "Our DFT code, r²SCAN single point, 15 runs (spin-polarised): from 7 s (18 atoms, 196 k-points, light settings) to 57 s (36 atoms, 96 k-points, light settings) on 16 vCPUs (AMD EPYC), summing to 4.0 min.", "Our DFT code, r²SCAN single point, 3 runs (36 atoms, spin-polarised): from 3 s (96 k-points, light settings) to 5 s (216 k-points) on one H100 GPU, summing to 11 s.", "Our DFT code, r²SCAN relaxation, 2 runs (spin-polarised): 13 s (9 atoms, 441 k-points, 6 steps) and 25 s (18 atoms, 256 k-points, 7 steps) on 4 vCPUs (AMD EPYC 9R45).", "Our DFT code, r²SCAN relaxation, 3 runs (spin-polarised): from 12 s (9 atoms, 8×8×8 k-mesh, 7 steps) to 2.4 min (36 atoms, 96 k-points, 12 steps) on 16 vCPUs (AMD EPYC), summing to 4.9 min.", "Our DFT code, r²SCAN relaxation, 2 runs (spin-polarised): 4 s (18 atoms, 600 k-points, 6 steps) and 7 s (36 atoms, 96 k-points, 12 steps) on one H100 GPU.", "Our DFT code, r²SCAN single point, 2 runs (9 atoms, spin-polarised, light settings): 27 s (324 k-points) and 38 s (7×7×7 k-mesh) on 4 vCPUs (AMD EPYC).", "Our DFT code, r²SCAN single point with band energies, 2 runs (36 atoms, 96 k-points, spin-polarised): 4 s (bands at 5 k-points) and 4 s (bands at 86 k-points) on one H100 GPU.", "Our DFT code, r²SCAN single point with band energies (36 atoms, 36 k-points, bands at 12 k-points, spin-polarised): 31 s on 4 vCPUs (AMD EPYC 9R45).", "Our DFT code, r²SCAN+SOC single point with band energies (36 atoms, 36 k-points, bands at 12 k-points): 4.5 min on 16 vCPUs (AMD EPYC).", "Together these used 4.0 vCPU-hours and 30 s of an H100."]}}